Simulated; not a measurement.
{"formula": "K2Bi8Se13", "space_group": "C2/m", "property": "lattice thermal conductivity", "of": {"temperature_K": 600}, "method": {"name": "the phonons' Boltzmann equation with three-phonon, four-phonon and isotope scattering, and wave-like tunnelling between branches, on forces from r²SCAN+rVV10", "program": "The DFT code, phono3py 4.13 and FourPhonon 1.3, with our own scripts for the force constants", "known_error": "In our tests near 300 K, some in PBEsol, crystals that were too anharmonic for this method or had imaginary modes came out at 0.3 to 4 times the measured value."}, "notes": ["The crystal is taken as perfectly ordered, and any mixing of its elements on one kind of site, as in a solid solution, would usually lower the conductivity, and greatly if their masses differ widely.", "An element's sites are numbered in the order in which the structure lists them.", "Wavevectors q are in the reciprocal axes of the conventional cell.", "The vibrations are calculated without spin–orbit coupling, which can shift them with such heavy atoms.", "The remaining notes are on the crystal's structure and ground state.", "Without spin–orbit coupling, the gap in r²SCAN+rVV10 of a compound of Pb, Bi or Po can be far wider than the real one, as it is in PbTe and Bi₂Te₃.", "With spin–orbit coupling a gap in r²SCAN+rVV10 is usually too narrow, so it needn't be nearer the real one than the gap without."], "caution": "Some of these results are doubtful; see the notes after them.", "structure": {"cell": {"a": 27.205, "b": 4.165, "c": 12.14, "beta": 91.83}, "sites": [["K", "4i", 0.4135, 0, 0.4488], ["Bi", "4i", 0.0751, 0, 0.2057], ["Bi", "4i", 0.1888, 0, 0.9532], ["Bi", "4i", 0.2813, 0, 0.6329], ["Bi", "4i", 0.4411, 0, 0.121], ["Se", "2a", 0, 0, 0], ["Se", "4i", 0.111, 0, 0.7706], ["Se", "4i", 0.1405, 0, 0.3827], ["Se", "4i", 0.2544, 0, 0.1431], ["Se", "4i", 0.2915, 0, 0.4114], ["Se", "4i", 0.3703, 0, 0.929], ["Se", "4i", 0.4819, 0, 0.6975]], "relaxed_in": "r²SCAN+rVV10", "starting_structure": "a calculated one from the Materials Project"}, "values": {"conductivity_W_per_m_K": null}, "ground_state": {"method": "r²SCAN+rVV10", "program": "dft", "energy_above_hull_meV_per_atom": 0, "magnetic_order": "none"}, "notes_on_the_results": {"notes": ["The conductivity isn't settled, since at 600 K the calculated widths of its phonons are on average 9.8% of their frequencies, and we trust this perturbation theory only up to 8%. The fitted force constants give no imaginary phonon.", "The solution itself came to 0.60 W/(m K), as a mean over directions. That and the figures below may be far off, and count as no values. In our tests, crystals that were too anharmonic mostly came out at 0.4 to 0.9 times their measured conductivities, but CuI at 4 times. The force constants were fitted to the forces in 70 randomly displaced supercells, with Born charges found by perturbation theory with r²SCAN.", "By direction, the solution came to 0.54 W/(m K) along a, 0.92 along b and 0.35 along c, and its principal values are 0.34, 0.56 and 0.92. The lowest lies 16° from c.", "The heat capacity is 1.38 MJ/(m³ K). In displacements as large as classical thermal motion's, the cubic forces are 29% of the harmonic ones. The strongest bonds set that figure, which says little of a loosely held atom. Over all the modes, most of which carry little heat, the phonons' widths are on average 9.8% of their frequencies. Four-phonon collisions make 12% of the scattering of those that carry the heat.", "Half of the heat is carried by phonons below 24 cm⁻¹, and nine tenths below 69, in a spectrum that reaches 195. Half is carried by free paths of over 12 nm, in modes that hold 0.56% of the heat capacity. Half is carried by phonons that are faster than 1.4 km/s, and half by those that live longer than 7.8 ps. These medians follow whichever modes still carry the heat, so more scattering can raise them. Those figures are of the mean over directions. In the worst one, half of the heat is carried by modes that hold 0.11% of the heat capacity, and the carriers' velocities have a median component that way of 1.1 km/s, and their lifetimes a median of 15 ps. In the best, those are 0.83%, 1.2 km/s and 5.8 ps.", "By frequency, in steps of 20 cm⁻¹ from zero, the shares of the heat are 42, 38, 8, 4, 2 and 3%, with 4% above 120. By branch, counted from the lowest at each wavevector, the first 6 carry 23, 23, 21, 4, 5 and 2%, and the other 63 together 22%.", "These are the 8 modes with the largest shares of the heat on this mesh of 330 wavevectors, each with its number of equivalent wavevectors, its frequency, speed and lifetime, and their joint share: branch 3 at q = (1/3, 0, 0), ×2, 13 cm⁻¹, 3.1 km/s, 37 ps, 4.3%; branch 2 at q = (1/3, 1/11, 0), ×4, 13 cm⁻¹, 1.6 km/s, 25 ps, 2.6%; branch 3 at q = (0, 1/11, 0), ×2, 23 cm⁻¹, 3.0 km/s, 11 ps, 2.6%; branch 2 at q = (0, 0, 1/5), ×2, 8 cm⁻¹, 1.6 km/s, 49 ps, 2.5%; branch 3 at q = (0, 1/11, 1/5), ×4, 24 cm⁻¹, 2.6 km/s, 8.2 ps, 2.0%; branch 1 at q = (1/3, 1/11, −1/5), ×4, 13 cm⁻¹, 1.5 km/s, 25 ps, 2.0%; branch 3 at q = (0, 0, 1/5), ×2, 14 cm⁻¹, 2.5 km/s, 18 ps, 2.0%; branch 2 at q = (1/3, 0, 0), ×2, 8 cm⁻¹, 1.8 km/s, 53 ps, 1.9%. The modes nearest Γ also stand for the longer waves that the mesh misses, so their shares, and those of the lowest frequencies, depend on the mesh.", "It would be 9% higher without four-phonon scattering, the same with one isotope of each element, and the same by relaxation times, which treat every collision as resisting the flow. Tunnelling between modes gives 42% of it, or 0.26 W/(m K), which is left out of the shares of the heat above. Our own correction for the longest sound waves, which phono3py's mesh samples poorly, gives 8% of the conductivity. In grains of 100 nm, whose walls scatter every phonon, it is 0.54 W/(m K), or 90% as much. That includes 0.26 W/(m K) of tunnelling, which was calculated again with the walls' scattering added to the modes' widths. Of the heat in those grains, tunnelling aside, half is carried below 26 cm⁻¹ and nine tenths below 85, and the lowest three branches carry 60%. With tunnelling, the conductivity within such a grain is 0.47 W/(m K) along a, 0.84 along b and 0.31 along c. Tunnelling isn't calculated again for the mean values without four-phonon scattering and with one isotope of each element, but is held at 0.26 W/(m K).", "By the fitted force constants, the lowest optical mode at Γ is 21 cm⁻¹, moving the atoms mostly along b, with 75% of its kinetic energy on Bi (57% on Bi3) and 24% on Se; and the lowest mode of the waves that double the cell, at q = (0, 0, 1/2), is 13 cm⁻¹, moving the atoms mostly along b, with 65% of its kinetic energy on Bi (25% on Bi2 and 22% on Bi4) and 35% on Se. Under 40 cm⁻¹ the fit can be off by tens of cm⁻¹, and can hide a weak instability. A mode can be low because its atoms are heavy, so these shares needn't show which atom is held most loosely.", "At 600 K its phonons are strongly damped. Heat then also shifts their frequencies, which is left out, and can change the value by a third or more.", "A separate calculation of its harmonic spectrum, by frozen waves, found no imaginary mode at its own wavevectors.", "The remaining notes are on the crystal's structure and ground state.", "Learned potentials relaxed some other structures of this formula and put them higher, and DFT didn't calculate them, so one may still be lower.", "The ground state's band edges weren't searched for again with spin–orbit coupling, so its gap with that may be too wide."]}, "run_times": {"this_property": ["Drawing of randomly displaced supercells: 1 s on 4 vCPUs (AMD EPYC).", "r²SCAN+rVV10 single point, 74 runs: from 27 s (69 atoms, 4 k-points) to 2.5 min (115 atoms, 2×2×2 k-mesh) on 16 vCPUs, summing to 72 min.", "r²SCAN DFPT permittivity and Born charges with their ground state (23 atoms, 40 k-points, further k-points of its own for the field's response): 5.9 min on 16 vCPUs (Intel Xeon).", "phono3py and FourPhonon, phonon Boltzmann transport with three-phonon scattering and randomly sampled four-phonon processes, after a fit of force constants to given forces (23 atoms, 330 three-phonon q-points): 8.2 min on 16 vCPUs (AMD EPYC).", "Together these used 23 vCPU-hours."]}}